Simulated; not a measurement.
{"film": "Ir", "face": "Ir(100)", "precursor": "Ir(hfac)(CO)2", "co_reactants": ["CH3OH"], "abbreviations": {"Hhfac": "hexafluoroacetylacetone (enol), C5H2O2F6", "hfac": "hexafluoroacetylacetonate, C5HO2F6"}, "about": "A calculated cycle of thermal atomic layer deposition (ALD), in growth on one face of the film itself, so it says nothing of nucleation on another material. Its values are calculated, and use a measurement only where they say so. The precursor and the process may never have been tried, and volatility wasn't calculated. * marks an adsorbed species, (g) a gas and (s) a solid. Formulas show which atoms are joined, and no multiple bonds.", "caveat": "In rev-vdW-DF2's tests of this slab with Cl, CO and an adatom, a finer k-mesh than the energies' moved an energy of adsorption by up to 0.009 eV (0.5%), a wider cell (where the site was the same) by 0.02 eV (0.9%), and more held layers by 0.06 eV (3.3%), where the percentages are of those energies' mean size. This face is as it was cut. A real clean Ir(100) takes on a denser, nearly hexagonal top layer, which many adsorbates undo, and which wasn't calculated.", "series": ["Thermal ALD on Ir(100) with CH3OH, in which the metal's precursor changes", "Thermal ALD on Ir(100) from Ir(hfac)(CO)2, in which the co-reactant changes", "Thermal ALD from Ir(hfac)(CO)2 and CH3OH, in which the film or its face changes"], "conditions": "Ir(hfac)(CO)2 at 10 Pa for 2 s, then CH3OH at 100 Pa for 10 s, each followed by 5 s in vacuum.", "method": {"slab": "The slab was cut from the crystal at rev-vdW-DF2's lattice (a = 3.859 Å), and is 7.7 Å thick, with its lowest 60% of atoms held. In rev-vdW-DF2 its surface energy is 22% above that of the lowest face that was tried, (111).", "dft": "Plane-wave PAW DFT in our DFT code. Each adsorbed fragment and each step was calculated alone on a slab about 11 to 14 Å wide. Learned potentials proposed poses and paths, and rev-vdW-DF2 gave the structures and the adsorbates' harmonic vibrations. r²SCAN+rVV10, optB88-vdW and RPBE are single points on those. optB88-vdW is close kin to rev-vdW-DF2, so their agreement shows little. RPBE has no dispersion, and can leave a molecule unbound on those structures, which acts as a false barrier to its landing, so its kinetics means little for bulky precursors.", "network": "The steps were listed by rule: the loss of each ligand, the scissions of small fragments, chosen transfers of H and of ligands, and the ways to volatile products. A step outside that list may be faster. A metal complex or silane that any of our cycles doses is taken only in the pose in which it lands, even where a step makes it on the face. Some have a form that is lower by 0.2 to about 2 eV, so such a step can be far too slow. A larger ligand breaks down only by the one or two routes that a rough search with the learned potential PET-MAD found easiest, and takes H in one order. That choice matters: for one Ru precursor, adding other cycles' carbon fragments cut the growth 7 to 600 times, and the precursor's own deposition thousands of times.", "rates": "Harmonic transition-state theory, on the adsorbates' own modes less a saddle's lowest, with those under 50 cm⁻¹ raised to that, and ideal gases with their full entropy. There's no tunnelling, and equivalent paths count once. Diffusion and a molecule's landing in its adsorbed state are assumed to have no barrier. An atom joins or leaves a solid, with no barrier, as a bare adatom. On a flat face a lone one usually lies well above the solid, so the last ligand may leave more easily at a real step or island. A metal atom can also do so with one of the face's O, as at a kink, and in a further run with one halogen. Either can give etching, which may or may not be real. Where DFT's layers of a compound film's own elements, or of Al or Zn, gather into islands, atoms also pass straight between those and the solids, which can speed etching as well as growth, though a step's values are a lone adatom's. Other atoms first have to leave theirs.", "simulation": "Our own mean-field rate equations, with 15 sites a nm² and nothing fitted to measurements, ran from the clean face for up to 100 cycles. Residues can go on building up for thousands, so even a growth that isn't marked as still changing may later fall, or stop. By-products never return, one with a metal, Si or B but no C or H leaves no faster than its vapour pressure in that functional allows (where it isn't also a reactant, and the calculated solids and 100 Pa of O2 can make it up; RPBE's is often many powers of ten above the others', and can give false etching), and the face keeps its structure. In a cycle, residues stay on top and block the face, and a solid that their chemical potentials favour is only noted. The precursor was also run by itself, on the steps that all its cycles on this face share, and once more with its metal's carbides, nitrides, oxides and phosphides free to grow and one atomic layer of the film within reach. Any carbon of its own can also become graphite, with no barrier, in a third such run, and in no other. In those three its own O, and its N except on a nitride, are crowded as its other fragments are. No other solid has a surface of its own, so the model can miss the growth of an oxide that ends a real window. The cycles ended sooner only where they repeated exactly, or were very slow to integrate. Any others are marked as still changing if their deposit varied by over 5% plus 0.005 atoms a nm² in the last 30, unless they swing. A swing's mean can depend on the time steps. Bare foreign adatoms that are under 1e-20 a site name no solid, unless the face also holds islands of them, or bare carbon chains.", "crowding": "A fragment's binding weakens as in DFT's layers of it, or of one with the same two or more atoms other than H, and steeply beyond the densest, which a small cell can make too sharp for a large ligand. Any other, and NH3, is raised by the layer's spreading pressure times its van der Waals footprint, and if it's volatile by at most its binding. Any attraction in DFT's layers is left out, unless single atoms gather into islands. A gas with a calculated vapour pressure counts as volatile above 1e-4 Pa, a sharp switch that can itself start or stop the growth. Only this cycle's own layers lend their curves, so another cycle on this face may crowd the same fragment differently. A molecule that may lie on top of the layer takes almost no room, so one that evaporates slowly can pile up past a layer. A metal complex's saddle is raised as its reactants are, and any other by the mean of its two sides. There are no hydrogen bonds between unlike species, so NH3 and H2O are hindered too much. In 5678 of our rev-vdW-DF2 calculations of a fragment or a saddle in a layer of another, made after this rule was chosen, the mean rise was 0.52 eV, and 0.80 eV by this rule, whose mean error was 0.50 eV (77% of the rises' mean size). 40% of those layers were of O, CO, Cl or F, and 75% on pure metals. A full layer can jam, since a step's products need their whole size in it, which can give a false lack of growth. Growth can be very sensitive to those sizes: making one residue 7% smaller cut one cycle's a hundredfold, and giving fragments that differ only in H their own sizes, in place of one, moved some onsets by over 200 K, in several functionals alike. The model also assumes that H crowds only H, that bare metal atoms crowd only each other, that a co-reactant's own O, N, halogen, Si, B, Al or Zn species crowd only each other (but for O beside a halide or oxide precursor), and that all the rest crowd each other. In DFT's layers those groups do crowd each other. The assumption stands in for a real layer's defects and for reactions on top of it, so the groups' amounts can add up to more than a real face holds. One further run has a single group. Where a layer was calculated in two cells, and its lone fragment binds more strongly in the wider one than in the narrower, that gain is left out, as is any smaller repulsion."}, "checks_against_measurements": ["This model missed our pass mark against published processes (70% of each outcome right, and temperatures within 50 K, better than guessing their median and 75% in order). So did an earlier version, whose cases guided its changes. It ran at its own doses, on flat faces, and is fitted to no case, but wasn't built blind to any. Growth counted, self-limited or not, at any temperature that the paper tried, unless one foreign solid stayed favoured. The figures are rev-vdW-DF2's. Its new cases are too few for a pass. Of 6 processes that grew the metal, it grew it in 3, but all of those are just old cases with one more dose. In 6 that grew an oxide or a nitride, it grew no metal, but nothing else either. For 7 precursors, its temperatures of decomposition were a mean 219 K from the published ones (42% of the absolute temperature; +162 K with its sign), or 120 K (23%; +40 K) if their carbon can become graphite, against 85 K for guessing their median. Many of the published ones are only upper bounds, and one is disputed. On the old cases, which are no test of the changes, it grew the metal in 19 of the 24 that did (RPBE in 4, and rev-vdW-DF2 in 2 if every adsorbate crowds every other), and wrongly in 3 of the 11 that didn't. It was off by 78 K (16%; +58 K) in 18 lowest reported temperatures of growth, against 47 K for guessing, and by 267 K (50%; +255 K) in 8 of decomposition, or 126 K (24%; +37 K) with graphite, against 86 K. Temperatures outside 50 to 650 °C count as those ends, and without graphite 9 of the 15 precursors didn't decompose below 650 °C. Most of the processes that grew the metal burn the ligands of Ru, Rh or Ir, and none confirms the model's growth from a chloride, or of a silicide or an aluminide.", "The model also missed our pass mark on published processes for Co, Cu, Ni, Pt, W and four nitrides, with no silicide or aluminide among them. They were listed beforehand, but the model was then changed after runs on closely related cycles, and a few weren't calculated. In rev-vdW-DF2 it grew the metal in 13 of 15 that did (7 if every adsorbate crowds every other, and 4 in RPBE), though two of those were only a Cu precursor's own decomposition. The count stayed at 13 until more of nitrogen's steps were added, which made it 14, but that came after these results had been seen, so the gain is no test. It grew the metal in just 2 of 12 more that had been set aside as poorer tests. It grew a conducting nitride in 2 of 10 that did, and only from 450 °C. Of 28 that gave an oxide, another nitride or nothing, it wrongly grew the conductor in 11 (4 with that crowding), and nothing in 14. With O₂ or O₃ as the only co-reactant, all 12 processes of Co, Cu, Ni and W really gave oxides, but it gave the metal in 7. It was off by a mean 122 K (23% of the absolute temperature; +89 K with its sign) in 11 lowest reported temperatures of growth, most of all on the nitrides, against 79 K for guessing their median. In 11 temperatures of decomposition, many only bounds and none on Cu or Ni, it was off by 264 K (51%; +264 K), or 135 K (26%; +84 K) with graphite, against 66 K. Those figures count as 650 °C the 2 that didn't grow below that, and the 7 that didn't decompose (1 with graphite).", "Against the tabulated enthalpies of 26 whole reactions of 12 precursors (halides, carbonyls and RuO₄), for each molecule of precursor, the mean absolute error was 1.57 eV (47% of the mean size) in rev-vdW-DF2, 1.59 (47%) in r²SCAN+rVV10, 1.94 (57%) in optB88-vdW and 1.76 (52%) in RPBE. Every one was too far uphill in every method, so the methods' spread doesn't show this error. VASP repeated three of them in all but RPBE, and was a further 0.05 to 0.36 eV uphill (2% to 13% of the error). In rev-vdW-DF2, 93 differences between them of over 0.3 eV (5.1 on average) were 15% off, and 95% had the right sign. So rev-vdW-DF2 missed our pass mark (0.5 eV and 15%). For 3 that burn two precursors' ligands, the mean absolute error was 5.53 eV (8.9% of the mean size) in rev-vdW-DF2, 4.46 (7.1%) in r²SCAN+rVV10, 5.67 (9.1%) in optB88-vdW and 4.88 (7.8%) in RPBE. So rev-vdW-DF2 missed our pass mark (the same).", "Against 15 barriers of small molecules on Ru, Rh, Ir and NiAl, derived from measurements (three are those of functionals that match molecular beams, one of them RPBE), the mean absolute error was 0.41 eV (46% of the mean size) in rev-vdW-DF2, 0.50 (55%) in r²SCAN+rVV10, 0.35 (39%) in optB88-vdW and 0.16 (18%) in RPBE. On average rev-vdW-DF2 put the 7 from the gas 0.56 eV (77%) too low, the 5 splittings on the surface 0.29 eV (31%) too low and the 3 recombinations 0.28 eV (22%) too high. In rev-vdW-DF2, 29 differences between them of over 0.2 eV (0.87 on average) were 58% off, and 86% had the right sign. So rev-vdW-DF2 missed our pass mark (0.2 eV and 25%, with differences under 50% off and 85% right in sign). RPBE met it. Trends between faces are barely tested. No measured case had a halogen, a precursor or a large ligand, or was on Mo or a silicide.", "Against 9 binding energies of H, O and small molecules on Ru, Rh and Ir, derived from measurements, the mean absolute error was 0.33 eV (29% of the mean size) in rev-vdW-DF2, 0.49 (43%) in r²SCAN+rVV10, 0.33 (29%) in optB88-vdW and 0.29 (25%) in RPBE. In rev-vdW-DF2, all of them were too strong. RPBE's error is mostly that of NH₃ and two alkanes, which it binds too weakly or not at all. In rev-vdW-DF2, 7 differences between them of over 0.2 eV (0.61 on average) were 25% off, and 100% had the right sign. So rev-vdW-DF2 missed our pass mark (0.2 eV and 25%, with differences under 50% off and 85% right in sign). Trends between faces are barely tested. No measured case had a halogen, a precursor or a large ligand, or was on Mo or a compound."], "this_network": {"fragments": 58, "steps": {"with a saddle": 80, "with no saddle on their lowest proposed path": 3, "with an estimated top": 2, "dropped, since a fragment of theirs falls apart by itself": 2, "left out for want of a value": 1}, "layers": 12, "left_out": ["C2H5* → CH3* + CH2*"]}, "how_steps_are_given": "Each functional's list is the reaction energy and the barrier (electronic, in eV), and log10 of the rate constant per second at 200, 300 and 400 °C. All are for the bare face, and count from reactants that lie apart, so crowding changes them. A rate is the constant times each reactant's coverage, and a landing's is for one site at its dose's pressure. The bonds and the prefactor are rev-vdW-DF2's, and the prefactor goes with the electronic barrier at 300 °C. The lists of fastest steps rank only scissions, chosen transfers and desorption, and not additions or most other reverse steps, which may be faster.", "cycle": {"simulation": "rev-vdW-DF2's at 400 °C", "outcome": "no growth of Ir, with solid C favoured", "route": "A closed route for one unit of film, which doesn't run at any useful rate. It's pieced together from the commonest steps in any of that simulation's cycles, with a preference for taking up a co-reactant and for ordinary by-products.", "net": {"reaction": "Ir(hfac)(CO)2(g) + 5/2 CH3OH(g) → Ir(s) + 5/2 CHCF(g) + 2 CO2(g) + 5/2 HCHO(g) + 7/2 HF(g)", "electronic energy, and free energy at 200, 300 and 400 °C with each gas at 1 bar, in eV": {"rev-vdW-DF2": [7.51, 1.78, 0.72, -0.35], "r²SCAN+rVV10": [8.5, 2.77, 1.7, 0.63], "optB88-vdW": [7.53, 1.8, 0.73, -0.33], "RPBE": [6.26, 0.53, -0.53, -1.6]}, "agreement": "The functionals disagree on the sign at 300 °C, where they differ by up to 2.23 eV, or 242% of its mean size.", "by_other_methods": {"about": "Enthalpy at 298 K, partly from measurement. The gases and the solid's free atoms are in each method, in Gaussians, with rev-vdW-DF2's vibrations. The atoms condense by their elements' measured enthalpies of sublimation (CRC Handbook, 2000), and a compound forms from its elements in rev-vdW-DF2. It has no spin–orbit coupling, whose lowering of a heavy atom would put deposition further downhill. No rate or simulation uses it. Against the tabulated enthalpies of 12 reductions of gaseous halides and oxides by H₂, the mean absolute error was 0.46 eV (20% of the mean size) in ωB97M-V, 0.55 (23%) in ωB97M(2) and 0.35 (15%) in CCSD(T). So ωB97M-V missed our pass mark (0.5 eV and 15%). On the 26 reactions by which the slabs' methods were checked, the mean absolute error was 0.72 eV (21% of the mean size) in ωB97M-V, 0.85 (25%) in ωB97M(2) and 0.32 (9.4%) in CCSD(T). On the 3 that burn ligands, the mean absolute error was 1.68 eV (2.7% of the mean size) in ωB97M-V, 1.68 (2.7%) in ωB97M(2) and 0.32 (2.1%) in CCSD(T) (on the 1 that gave a value). No scored case had Rh or Ir.", "enthalpy_at_25_°C_eV": {"CCSD(T)": 6.82, "ωB97M-V": 6.93, "ωB97M(2)": 7.43}}}, "doses": [{"dose": "Ir(hfac)(CO)2", "sum": "Ir(hfac)(CO)2(g) → Ir(s) + 2 CO2(g) + HF(g) + 5 CF*", "steps": [{"step": "Ir(hfac)(CO)2(g) → Ir(hfac)(CO)2*", "rev-vdW-DF2": [-3.51, 0.0, 3.6, 3.5, 3.5], "r²SCAN+rVV10": [-4.24, 0.0, 3.6, 3.5, 3.5], "optB88-vdW": [-3.48, 0.0, 3.6, 3.5, 3.5], "RPBE": [-0.96, 0.0, 3.6, 3.5, 3.5]}, {"step": "Ir(hfac)(CO)2* → Ir(hfac)(CO)* + CO*, with no saddle by assumption", "note": "Many starts of Ir(hfac)(CO)2* fell apart as they relaxed on the learned potential PET-MAD, so the simulation lets it split and rejoin with no saddle, beside any path that has one. DFT didn't test that.", "reaction_energy_eV": {"r²SCAN+rVV10": -0.99, "optB88-vdW": -0.78, "RPBE": -0.8}}, {"step": "Ir(hfac)(CO)* → Ir(hfac)* + CO*", "rev-vdW-DF2": [0.02, 0.42, 8.1, 8.9, 9.5], "r²SCAN+rVV10": [-0.07, 0.46, 7.7, 8.6, 9.2], "optB88-vdW": [0.02, 0.38, 8.6, 9.3, 9.8], "RPBE": [0.12, 8.1, 8.9, 9.4], "bonds_at_the_saddle": "Ir–C 2.54 Å", "log10_prefactor": 12.6}, {"step": "Ir(hfac)* → Ir(CF3C(O)CC(CF3)O)* + H*", "rev-vdW-DF2": [-0.32, 0.82, 6.3, 7.6, 8.6], "r²SCAN+rVV10": [-0.35, 0.86, 5.9, 7.3, 8.3], "optB88-vdW": [-0.29, 0.88, 5.6, 7.0, 8.1], "RPBE": [0.74, 7.1, 8.3, 9.1], "bonds_at_the_saddle": "C–H 1.48 Å", "log10_prefactor": 14.8}, {"step": "Ir(CF3C(O)CC(CF3)O)* → Ir* + CF3C(O)CC(CF3)O*", "rev-vdW-DF2": [0.0, 3.1, 5.0, 6.3], "r²SCAN+rVV10": [-0.06, 1.08, 2.0, 4.0, 5.4], "optB88-vdW": [0.03, 0.89, 4.0, 5.7, 6.9], "RPBE": [0.08, 0.82, 4.8, 6.3, 7.4], "bonds_at_the_saddle": "Ir–O 2.90 Å", "log10_prefactor": 13.5}, {"step": "CF3C(O)CC(CF3)O* → CC(CF3)O* + CF3CO*", "rev-vdW-DF2": [-0.22, 0.98, 3.0, 4.7, 6.0], "r²SCAN+rVV10": [-0.14, 1.1, 1.7, 3.7, 5.1], "optB88-vdW": [-0.19, 0.95, 3.3, 5.0, 6.2], "RPBE": [-0.41, 0.9, 3.8, 5.4, 6.5], "bonds_at_the_saddle": "C–C 2.11 Å", "log10_prefactor": 13.3}, {"step": "CC(CF3)O* → CF3CO* + C*", "rev-vdW-DF2": [-0.89, 0.87, 4.0, 5.6, 6.7], "r²SCAN+rVV10": [-1.04, 0.9, 3.7, 5.4, 6.5], "optB88-vdW": [-0.82, 0.88, 3.9, 5.5, 6.7], "RPBE": [-0.73, 4.5, 6.0, 7.0], "bonds_at_the_saddle": "C–C 2.01 Å", "log10_prefactor": 13.2}, {"step": "CF3CO* → CCF3* + O*", "times": "2", "rev-vdW-DF2": [-0.25, 0.63, 6.6, 7.8, 8.6], "r²SCAN+rVV10": [-0.3, 0.69, 6.1, 7.3, 8.2], "optB88-vdW": [-0.22, 0.6, 7.0, 8.1, 8.8], "RPBE": [-0.25, 0.62, 6.8, 7.9, 8.7], "bonds_at_the_saddle": "O–C 2.03 Å", "log10_prefactor": 13.3}, {"step": "CCF3* → CCF2* + F*", "times": "2", "rev-vdW-DF2": [0.27, 1.05, 2.1, 4.1, 5.4], "r²SCAN+rVV10": [0.21, 1.12, 1.4, 3.4, 4.9], "optB88-vdW": [0.26, 1.02, 2.5, 4.3, 5.6], "RPBE": [1.16, 1.0, 3.1, 4.6], "bonds_at_the_saddle": "C–F 2.10 Å", "log10_prefactor": 13.3}, {"step": "CCF2* → CCF* + F*", "times": "2", "rev-vdW-DF2": [-0.26, 0.69, 5.6, 6.8, 7.7], "r²SCAN+rVV10": [-0.36, 0.71, 5.3, 6.6, 7.5], "optB88-vdW": [-0.33, 0.61, 6.5, 7.5, 8.3], "RPBE": [0.79, 4.5, 6.0, 7.0], "bonds_at_the_saddle": "C–F 1.83 Å", "log10_prefactor": 12.9}, {"step": "CCF* → CF* + C*", "times": "2", "rev-vdW-DF2": [-0.8, 0.99, 2.9, 4.7, 6.0], "r²SCAN+rVV10": [-0.94, 0.96, 3.2, 4.9, 6.2], "optB88-vdW": [-0.71, 1.05, 2.3, 4.2, 5.5], "RPBE": [-0.77, 0.99, 2.9, 4.7, 6.0], "bonds_at_the_saddle": "C–C 1.92 Å", "log10_prefactor": 13.4}, {"step": "CO* + O* → CO2*", "times": "2", "rev-vdW-DF2": [0.86, 0.95, 2.3, 4.0, 5.2], "r²SCAN+rVV10": [0.84, 1.04, 1.4, 3.3, 4.6], "optB88-vdW": [0.95, 1.0, 1.4, 3.2, 4.5], "RPBE": [1.14, 1.14, -0.6, 1.6, 3.1], "bonds_at_the_saddle": "C–O 1.71 Å", "log10_prefactor": 12.4}, {"step": "CO2* → CO2(g)", "times": "2", "rev-vdW-DF2": [0.3, 0.3, 13.0, 13.1, 13.1], "r²SCAN+rVV10": [0.59, 0.59, 10.5, 11.6, 12.3], "optB88-vdW": [0.24, 0.24, 13.0, 13.1, 13.1], "RPBE": [-0.64, 0.0, 13.0, 13.1, 13.1], "log10_prefactor": 15.7}, {"step": "C* + F* → CF*", "times": "3", "rev-vdW-DF2": [0.0, 1.31, -0.9, 1.5, 3.2], "r²SCAN+rVV10": [1.54, -3.4, -0.5, 1.5], "optB88-vdW": [0.03, 1.32, -1.0, 1.5, 3.2], "RPBE": [-0.1, 1.24, -0.1, 2.2, 3.8], "bonds_at_the_saddle": "C–F 1.84 Å", "log10_prefactor": 13.0}, {"step": "F* + H* → HF*", "rev-vdW-DF2": [0.46, 0.9, 4.2, 5.8, 7.0], "r²SCAN+rVV10": [0.71, 1.11, 1.9, 3.9, 5.4], "optB88-vdW": [0.47, 0.92, 4.0, 5.6, 6.8], "RPBE": [0.82, 5.1, 6.5, 7.6], "bonds_at_the_saddle": "F–H 1.29 Å", "log10_prefactor": 13.7}, {"step": "HF* → HF(g)", "rev-vdW-DF2": [0.18, 0.18, 11.1, 11.3, 11.4], "r²SCAN+rVV10": [0.25, 0.25, 10.4, 10.7, 10.9], "optB88-vdW": [0.2, 0.2, 10.9, 11.1, 11.3], "RPBE": [0.04, 0.04, 12.6, 12.5, 12.5], "log10_prefactor": 12.9}, {"step": "Ir* → Ir(s)", "reaction_energy_eV": {"rev-vdW-DF2": -0.85, "r²SCAN+rVV10": -0.91, "optB88-vdW": -0.74, "RPBE": -0.7}}]}, {"dose": "CH3OH", "sum": "5/2 CH3OH(g) + 5 CF* → 5/2 CHCF(g) + 5/2 HCHO(g) + 5/2 HF(g)", "steps": [{"step": "CH3OH(g) → CH3OH*", "times": "5/2", "rev-vdW-DF2": [-0.76, 0.0, 5.2, 5.1, 5.1], "r²SCAN+rVV10": [-0.93, 0.0, 5.2, 5.1, 5.1], "optB88-vdW": [-0.78, 0.0, 5.2, 5.1, 5.1], "RPBE": [-0.13, 0.0, 2.6, 2.6, 2.7]}, {"step": "CH3OH* → CH3O* + H*", "times": "5/2", "rev-vdW-DF2": [-0.47, 0.49, 9.1, 9.7, 10.1], "r²SCAN+rVV10": [-0.6, 0.49, 9.1, 9.7, 10.1], "optB88-vdW": [-0.45, 0.54, 8.5, 9.2, 9.7], "RPBE": [-0.26, 0.68, 7.1, 8.1, 8.7], "bonds_at_the_saddle": "O–H 1.28 Å", "log10_prefactor": 14.0}, {"step": "CH3O* → HCHO* + H*", "times": "5/2", "rev-vdW-DF2": [-0.38, 0.59, 8.1, 8.9, 9.5], "r²SCAN+rVV10": [-0.54, 0.61, 7.9, 8.8, 9.4], "optB88-vdW": [-0.21, 0.69, 7.1, 8.1, 8.8], "RPBE": [0.61, 7.9, 8.8, 9.4], "bonds_at_the_saddle": "C–H 1.44 Å", "log10_prefactor": 14.1}, {"step": "HCHO* → HCHO(g)", "times": "5/2", "rev-vdW-DF2": [1.48, 1.48, 1.8, 4.5, 6.4], "r²SCAN+rVV10": [1.83, 1.83, -1.9, 1.5, 3.8], "optB88-vdW": [1.37, 1.37, 3.0, 5.6, 7.3], "RPBE": [0.61, 0.61, 11.1, 12.2, 13.0], "log10_prefactor": 17.6}, {"step": "CF* → C* + F*", "times": "5/2", "rev-vdW-DF2": [0.0, 1.31, -0.5, 1.9, 3.5], "r²SCAN+rVV10": [1.4, -1.5, 1.1, 2.9], "optB88-vdW": [-0.03, 1.28, -0.3, 2.1, 3.7], "RPBE": [0.1, 1.34, -0.9, 1.6, 3.3], "bonds_at_the_saddle": "C–F 1.84 Å", "log10_prefactor": 13.4}, {"step": "CF* + C* → CCF*", "times": "5/2", "rev-vdW-DF2": [0.8, 1.8, -6.2, -2.8, -0.5], "r²SCAN+rVV10": [0.94, 1.9, -7.3, -3.7, -1.2], "optB88-vdW": [0.71, 1.76, -5.7, -2.5, -0.2], "RPBE": [0.77, 1.76, -5.8, -2.5, -0.2], "bonds_at_the_saddle": "C–C 1.92 Å", "log10_prefactor": 13.0}, {"step": "CCF* + H* → CHCF*", "times": "5/2", "rev-vdW-DF2": [-0.46, 0.69, 5.5, 6.8, 7.8], "r²SCAN+rVV10": [-0.39, 0.77, 4.7, 6.2, 7.2], "optB88-vdW": [-0.52, 0.69, 5.6, 6.9, 7.8], "RPBE": [-0.5, 0.68, 5.6, 6.9, 7.8], "bonds_at_the_saddle": "C–H 1.51 Å", "log10_prefactor": 12.9}, {"step": "CHCF* → CHCF(g)", "times": "5/2", "rev-vdW-DF2": [4.43, 4.43, -29.2, -21.0, -15.3], "r²SCAN+rVV10": [4.82, 4.82, -33.3, -24.4, -18.2], "optB88-vdW": [4.3, 4.3, -27.7, -19.8, -14.3], "RPBE": [3.64, 3.64, -20.7, -14.0, -9.3], "log10_prefactor": 18.0}, {"step": "F* + H* → HF*", "times": "5/2", "values": "as above"}, {"step": "HF* → HF(g)", "times": "5/2", "values": "as above"}]}]}, "competing_reactions": {"fastest_steps_of_each_reactant_and_ligand": {"Ir(hfac)(CO)2*": [{"step": "Ir(hfac)(CO)2* → Ir(hfac)(CO)* + CO*, with no saddle by assumption", "values": "as above"}, {"step": "Ir(hfac)(CO)2* → Ir(hfac)(CO)* + CO*", "rev-vdW-DF2": [11.3, 11.5, 11.7], "r²SCAN+rVV10": [-0.99, 0.11, 11.6, 11.8, 12.0], "optB88-vdW": [-0.78, 0.13, 11.4, 11.7, 11.8], "RPBE": [-0.8, 0.12, 11.5, 11.7, 11.9], "bonds_at_the_saddle": "Ir–C 2.52 Å", "log10_prefactor": 12.8}, {"step": "Ir(hfac)(CO)2* → Ir(CF3C(O)CC(CF3)O)(CO)2* + H*", "rev-vdW-DF2": [0.6, 7.8, 8.7, 9.3], "r²SCAN+rVV10": [8.3, 9.1, 9.7], "optB88-vdW": [-0.33, 0.74, 6.4, 7.5, 8.3], "RPBE": [-0.29, 5.4, 6.7, 7.6], "bonds_at_the_saddle": "C–H 1.50 Å", "log10_prefactor": 14.0}, {"step": "Ir(hfac)(CO)2* → Ir(hfac)(CO)2(g)", "rev-vdW-DF2": [3.51, 3.51, -18.6, -12.1, -7.6], "r²SCAN+rVV10": [4.24, 4.24, -26.4, -18.6, -13.1], "optB88-vdW": [3.48, 3.48, -18.3, -11.9, -7.4], "RPBE": [0.96, 0.96, 8.5, 10.3, 11.5], "log10_prefactor": 18.8}], "CH3OH*": [{"step": "CH3OH* → CH3OH(g)", "rev-vdW-DF2": [0.76, 0.76, 8.8, 10.0, 10.9], "r²SCAN+rVV10": [0.93, 0.93, 6.9, 8.5, 9.5], "optB88-vdW": [0.78, 0.78, 8.5, 9.8, 10.7], "RPBE": [0.13, 0.13, 13.0, 13.1, 13.1], "log10_prefactor": 16.7}, {"step": "CH3OH* → CH3O* + H*", "values": "as above"}, {"step": "hfac* + CH3OH* → Hhfac* + CH3O*", "rev-vdW-DF2": [-0.34, 0.36, 8.9, 9.3, 9.6], "r²SCAN+rVV10": [-0.4, 0.39, 8.7, 9.1, 9.5], "optB88-vdW": [-0.32, 0.38, 8.7, 9.2, 9.5], "RPBE": [-0.08, 3.9, 5.2, 6.1], "bonds_at_the_saddle": "O–H 1.21 Å, O–H 1.27 Å", "log10_prefactor": 12.5}], "CO*": [{"step": "CO* → CO(g)", "rev-vdW-DF2": [2.24, 2.24, -7.5, -3.5, -0.7], "r²SCAN+rVV10": [2.48, 2.48, -10.0, -5.6, -2.5], "optB88-vdW": [2.2, 2.2, -7.1, -3.2, -0.4], "RPBE": [1.87, 1.87, -3.6, -0.3, 2.0], "log10_prefactor": 16.2}, {"step": "CO* → C* + O*", "rev-vdW-DF2": [0.7, 2.12, -10.3, -6.5, -3.8], "r²SCAN+rVV10": [0.64, 2.19, -11.0, -7.1, -4.3], "optB88-vdW": [0.81, 2.15, -10.7, -6.8, -4.0], "RPBE": [1.04, 2.48, -14.2, -9.7, -6.5], "bonds_at_the_saddle": "C–O 2.00 Å", "log10_prefactor": 12.1}], "hfac*": [{"step": "hfac* + CH3OH* → Hhfac* + CH3O*", "values": "as above"}, {"step": "hfac* → CHC(CF3)O* + CF3CO*", "rev-vdW-DF2": [-0.63, 0.58, 7.2, 8.2, 9.0], "r²SCAN+rVV10": [-0.76, 0.59, 7.1, 8.1, 8.9], "optB88-vdW": [-0.58, 0.59, 7.1, 8.2, 8.9], "RPBE": [-0.61, 0.5, 8.1, 9.0, 9.6], "bonds_at_the_saddle": "C–C 2.03 Å", "log10_prefactor": 13.3}, {"step": "hfac* → CF3C(O)CC(CF3)O* + H*", "rev-vdW-DF2": [-0.17, 0.81, 5.9, 7.2, 8.1], "r²SCAN+rVV10": [-0.36, 0.73, 6.8, 7.9, 8.7], "optB88-vdW": [-0.08, 0.91, 4.9, 6.4, 7.4], "RPBE": [-0.03, 0.89, 5.2, 6.6, 7.6], "bonds_at_the_saddle": "C–H 1.36 Å", "log10_prefactor": 14.4}]}, "the_precursor_alone": {"about": "One dose and purge of the precursor on the clean face at 400 °C, in rev-vdW-DF2's simulation.", "gases_given_off_less_taken_up_per_nm2": {"CO2(g)": 4.1, "Ir(hfac)(CO)2(g)": -2.1, "HF(g)": 2.1, "CO(g)": 0.13}, "left_on_each_nm2": {"CF*": 10}, "one_of_its_routes": "Ir(hfac)(CO)2(g) → Ir(s) + 2 CO2(g) + HF(g) + 5 CF*", "steps": [{"step": "Ir(hfac)(CO)2(g) → Ir(hfac)(CO)2*", "values": "as above"}, {"step": "Ir(hfac)(CO)2* → Ir(hfac)(CO)* + CO*, with no saddle by assumption", "values": "as above"}, {"step": "Ir(hfac)(CO)* → Ir(hfac)* + CO*", "values": "as above"}, {"step": "Ir(hfac)* → Ir(CF3C(O)CC(CF3)O)* + H*", "values": "as above"}, {"step": "Ir(CF3C(O)CC(CF3)O)* → Ir* + CF3C(O)CC(CF3)O*", "values": "as above"}, {"step": "CF3C(O)CC(CF3)O* → CC(CF3)O* + CF3CO*", "values": "as above"}, {"step": "CC(CF3)O* → CF3CO* + C*", "values": "as above"}, {"step": "CF3CO* → CCF3* + O*", "times": "2", "values": "as above"}, {"step": "CCF3* → CCF2* + F*", "times": "2", "values": "as above"}, {"step": "CCF2* → CCF* + F*", "times": "2", "values": "as above"}, {"step": "CCF* → CF* + C*", "times": "2", "values": "as above"}, {"step": "CO* + O* → CO2*", "times": "2", "values": "as above"}, {"step": "CO2* → CO2(g)", "times": "2", "values": "as above"}, {"step": "C* + F* → CF*", "times": "3", "values": "as above"}, {"step": "F* + H* → HF*", "values": "as above"}, {"step": "HF* → HF(g)", "values": "as above"}, {"step": "Ir* → Ir(s)", "values": "as above"}]}, "by_thermodynamics": {"about": "Each reactant's most favourable overall reaction by itself or with the film, whatever its rate, among the calculated solids and this network's gases, by rev-vdW-DF2's free energy at 300 °C.", "Ir(hfac)(CO)2": {"reaction": "Ir(hfac)(CO)2(g) → 5/6 IrF6(s) + 1/6 Ir(s) + 5 C(s) + 2 CO2(g) + HF(g)", "electronic energy, and free energy at 200, 300 and 400 °C with each gas at 1 bar, in eV": {"rev-vdW-DF2": [-0.59, -1.8, -2.03, -2.26], "r²SCAN+rVV10": [-0.62, -1.82, -2.05, -2.28], "optB88-vdW": [-0.9, -2.1, -2.33, -2.56], "RPBE": [0.02, -1.19, -1.42, -1.65]}, "agreement": "The functionals agree on the sign at 300 °C, where they differ by up to 0.91 eV, or 46% of its mean size."}, "CH3OH": {"reaction": "CH3OH(g) → 1/4 CO2(g) + 3/4 CH4(g) + 1/2 H2O(g)", "electronic energy, and free energy at 200, 300 and 400 °C with each gas at 1 bar, in eV": {"rev-vdW-DF2": [-0.68, -0.99, -1.04, -1.09], "r²SCAN+rVV10": [-0.7, -1.01, -1.06, -1.11], "optB88-vdW": [-0.68, -0.99, -1.04, -1.1], "RPBE": [-0.78, -1.09, -1.15, -1.2]}, "agreement": "The functionals agree on the sign at 300 °C, where they differ by up to 0.11 eV, or 10% of its mean size."}}, "decomposition_in_the_gas": {"method": "Single points in Gaussian bases in our DFT code, on PBE0-D3(BJ) structures, for the single steps that a search with the learned potential OrbMol-v2 found likeliest. Saddles have transition-state theory's rates, and bonds that break without one a ceiling, from rejoining at every collision. The rates are for 10 Pa of the vapour in 100 Pa of N2, and are forward ones alone, so less is lost where the products rejoin. Surfaces, chains and routes of several steps aren't counted, and can be far faster. Against 5 measured rates of silanes' and aluminium alkyls' eliminations at high pressure, the rates were off by a mean factor of 18.1 in ωB97M-V, 19.8 in PBE0-D3(BJ) and 86.0 in r²SCAN-D4. As free-energy barriers, in ωB97M-V, 8 differences between them of over 0.2 eV (0.68 on average) were 29% off, and 100% had the right sign. So ωB97M-V missed our pass mark (tenfold, with differences under 50% off and 85% right in sign). No transition metal's rate was checked, nor the slowing at low pressure. These rates aren't in the simulation.", "Ir(hfac)(CO)2": {"fastest_at_400_°C": "Ir(hfac)(CO)2 → Ir(hfac)(CO) + CO", "log10 of a ceiling on the calculated channels' forward rate per second at 200, 300 and 400 °C": {"ωB97M-V": [-11.9, -6.6, -2.9], "PBE0-D3(BJ)": [-14.6, -9.0, -4.9], "r²SCAN-D4": [-12.3, -7.7, -4.5], "ωB97M(2)": [-13.8, -8.2, -4.3], "CCSD(T)": [-13.0, -7.5, -3.6]}}, "CH3OH": {"fastest_at_400_°C": "CH3OH → CH3 + OH", "log10 of a ceiling on the calculated channels' forward rate per second at 200, 300 and 400 °C": {"ωB97M-V": [-27.2, -20.1, -15.0], "PBE0-D3(BJ)": [-26.3, -19.3, -14.4], "r²SCAN-D4": [-24.5, -17.9, -13.2], "ωB97M(2)": [-27.5, -20.3, -15.2], "CCSD(T)": [-26.8, -19.7, -14.8]}}}}, "simulated_growth": {"about": "Simulated every 25 °C. Growth is the metal's atoms a nm² in the last cycle, and counts from 0.15. It's unlimited, as in chemical vapour deposition, if it's over 30 or if a dose of the precursor by itself still deposits over a quarter as much after 200 to 1,900 s of it, on the shared steps, which lack any traps or routes that this cycle's add. That deposit may then still be changing, by tenfold or more. What one reactant deposits otherwise is named at about that share, and etching is a net loss of the metal. Such rates assume an endless supply of gas. Self-limited growth needn't be saturated, since the cycle may clear the residues that stop a reactant by itself. A window is where growth is self-limited, the metal's share of the deposit is within 9 at.% of the film's, the precursor doesn't go on depositing with its residues, and no foreign solid is named. One is named only if it's favoured at the end of every dose (in unlimited growth, of the precursor's), among the elements and the incomplete set of compounds, nearly all binary, that were calculated. The face also has to hold over one atom a nm² of each of its foreign elements, even if only in whole ligands, so a solid may be favoured within a window too. Of several, the one that gains most for each of its atoms is named, though another may be more stable. All four functionals put every checked deposition from a halide, a carbonyl or RuO4 too far uphill, by about half of its enthalpy's mean size, so a lack of growth, or etching, may be false even where they agree.", "doubt": "The precursor's carbon has no sink in the model's main runs, so any that stays shuts the face, and limits the growth by assumption. A lack of deposition by the precursor alone, or a window's upper end, is therefore no sign that it's stable. In the other limit, if its carbon can also become graphite with no barrier, which may be too easy, the precursor alone still stops up to 650 °C in rev-vdW-DF2. Other residues, or fragments that don't reach bare C, can still shut the face, so that is no sign of stability either.", "rev-vdW-DF2": {"outcomes": {"50 to 650 °C": "no growth of Ir, with solid C favoured"}, "°C": [100, 150, 200, 250, 300, 350, 400], "Ir in a cycle": [0, 0, 0, 0, 0, 0, 0], "Ir from the precursor alone, with no sink for its carbon": [0, 0, 0, 0, 0, 0, 0], "Ir from the precursor alone, if its residues can form solids, and its carbon graphite, with no barrier": [0, 0.01, 0, 0, 0, 0, 0], "C left in broken ligands by its first dose": [9.4, 9.5, 10, 11, 10, 10, 10], "at_400_°C_where_the_cycles_give_no_growth": {"left_on_each_nm2": {"CF*": 5.0, "C*": 1.9, "CCF*": 1.6}, "most_limiting_step": "Ir(hfac)(CO)2* → Ir(CF3C(O)CC(CF3)O)(CO)2* + H*, in the dose and purge of Ir(hfac)(CO)2. Its barrier on the bare face is 0.60 eV. Made ten times faster both ways, it raises the growth a few cycles later from 1.4e-07 to 1.3e-06, the most of 35 tried that pile up no residue. Over the last 20 of 200 more cycles the mean growth is 1.7e-06 with that haste, and 2e-07 without."}}, "r²SCAN+rVV10": {"outcomes": {"50 to 650 °C": "no growth of Ir, with solid C favoured"}, "°C": [100, 150, 200, 250, 300, 350, 400], "Ir in a cycle": [0, 0, 0, 0, 0, 0, 0], "Ir from the precursor alone, with no sink for its carbon": [0, 0.0055, 0, 0, 0, 0, 0], "Ir from the precursor alone, if its residues can form solids, and its carbon graphite, with no barrier": [0, 0, 0, 0, 0, 0, 0], "C left in broken ligands by its first dose": [8.6, 8.9, 9.7, 9.9, 10, 10, 10], "at_400_°C_where_the_cycles_give_no_growth": {"left_on_each_nm2": {"CF*": 7.7, "C*": 0.85, "CCF*": 0.81}, "most_limiting_step": "Ir(hfac)(CO)2* → Ir(CF3C(O)CC(CF3)O)(CO)2* + H*, in the dose and purge of Ir(hfac)(CO)2. Its barrier on the bare face is 0.55 eV. Made ten times faster both ways, it raises the growth a few cycles later from 1e-05 to 5.8e-05, the most of 35 tried that pile up no residue. Over the last 20 of 200 more cycles the mean growth is 8.7e-05 with that haste, and 2e-05 without."}}, "optB88-vdW": {"outcomes": {"50 to 650 °C": "no growth of Ir, with solid C favoured"}, "°C": [100, 150, 200, 250, 300, 350, 400], "Ir in a cycle": [0, 0, 0, 0, 0, 0, 0], "Ir from the precursor alone, with no sink for its carbon": [0, 0, 0, 0, 0, 0, 0], "Ir from the precursor alone, if its residues can form solids, and its carbon graphite, with no barrier": [0, 0, 0, 0, 0, 0, 0], "C left in broken ligands by its first dose": [9.5, 9.4, 11, 11, 11, 11, 11], "at_400_°C_where_the_cycles_give_no_growth": {"left_on_each_nm2": {"CF*": 6.7, "CCF*": 1.3, "C*": 1.1}, "most_limiting_step": "None was found within a few cycles, but making C2H2* → C2H2(g) ten times faster both ways helps later. Over the last 20 of 200 more cycles the mean growth is 0.00063 with that haste, and 0.00015 without. No other step was followed so long."}}, "RPBE": {"outcomes": {"50 to 125 °C": "no growth of Ir, with solid C favoured", "150 to 425 °C": "no growth of Ir", "450 to 650 °C": "no growth of Ir, with solid C favoured"}, "°C": [100, 150, 200, 250, 300, 350, 400], "Ir in a cycle": [0, 0, 0, 0, 0, 0, 0.0055], "Ir from the precursor alone, with no sink for its carbon": [0, 0, 0, 0, 0, 0, 0], "Ir from the precursor alone, if its residues can form solids, and its carbon graphite, with no barrier": [0, 0, 0, 0, 0, 0, 0], "C left in broken ligands by its first dose": [6.1, 8.7, 9.3, 10, 9.7, 8.9, 8.4], "at_400_°C_where_the_cycles_give_no_growth": {"left_on_each_nm2": {"CF*": 8.2, "F*": 1.5}, "most_limiting_step": "The face is still slowly filling with C and F, of which the doses remove less than they bring."}}, "rev-vdW-DF2, if every adsorbate crowds every other": {"50 to 650 °C": "no growth of Ir, with solid C favoured"}}, "one_simulated_cycle": {"about": "Cycle 100 of rev-vdW-DF2's simulation at 400 °C, on each nm². Only the largest amounts are given.", "doses": [{"dose": "Ir(hfac)(CO)2", "gases_given_off_less_taken_up": {}, "left_after_its_purge": {"CF*": 5.0, "C*": 1.9, "CCF*": 1.6}}, {"dose": "CH3OH", "gases_given_off_less_taken_up": {"H2(g)": 0.084, "CH3OH(g)": -0.075, "HCHO(g)": 0.056, "CO(g)": 0.019, "HF(g)": 0.011}, "left_after_its_purge": {"CF*": 5.0, "C*": 1.9, "CCF*": 1.6}}]}, "simulated_window_up_to_400_°C": {"rev-vdW-DF2": "none", "r²SCAN+rVV10": "none", "optB88-vdW": "none", "RPBE": "none", "agreement": "No functional has one.", "rev-vdW-DF2, if every adsorbate crowds every other": "none", "rev-vdW-DF2, if the steps whose tops weren't found have no barrier": "none"}}